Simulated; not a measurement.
{"formula": "Ba3Sb2O", "space_group": "Pbam", "property": "spin–orbit splittings at the band edges", "method": {"name": "r²SCAN with spin–orbit coupling", "program": "dft", "known_error": "In our tests on 11 semiconductors with no atom heavier than tellurium, r²SCAN's split-off energies were typically 5% under the measured ones (in Carrier and Wei, arXiv:cond-mat/0403409), while its gaps are usually too narrow, and its spin splittings have had only one test against measurement (Sakano et al., arXiv:1205.3005)."}, "notes": ["The bands, and so the gap, were made self-consistent with spin–orbit coupling, with no atom moved.", "The crystal has an inversion, which with time reversal keeps every level twofold, so no band's spins are split.", "Coordinates of k are in the reciprocal axes of the conventional cell.", "The remaining notes are on the crystal's structure and ground state.", "Without spin–orbit coupling, a narrow gap in r²SCAN+rVV10 of a compound of Sb, Te, Hg or Tl can be too wide as well as too narrow."], "structure": {"cell": {"a": 12.45, "b": 12.689, "c": 5.087}, "sites": [["Ba", "4g", 0.0289, 0.1734, 0], ["Ba", "4g", 0.1812, 0.5157, 0], ["Ba", "4h", 0.2445, 0.7391, 0.5], ["Sb", "4h", 0.0121, 0.3879, 0.5], ["Sb", "4h", 0.1121, 0.9785, 0.5], ["O", "4g", 0.2299, 0.1942, 0]], "relaxed_in": "r²SCAN+rVV10", "starting_structure": "a measured one from the Crystallography Open Database"}, "values": {"r²SCAN_gap_without_the_coupling_eV": 0.69, "r²SCAN_gap_with_the_coupling_eV": 0.63, "valence_top_at": "Γ", "conduction_bottom_at": "near k = (0.29, 0.46, 0)", "valence_spin_splitting_meV": 0, "valence_spin_splitting_coefficient_α_eV_Å": 0, "conduction_spin_splitting_meV": 0, "conduction_spin_splitting_coefficient_α_eV_Å": 0}, "ground_state": {"method": "r²SCAN+rVV10", "program": "dft", "energy_above_hull_meV_per_atom": 0, "magnetic_order": "none"}, "notes_on_the_results": {"notes": ["Without the coupling, neither edge is a threefold level that lies clear of the other bands, so no split-off energy is given."]}, "run_times": {"this_property": ["r²SCAN single point (24 atoms, 12 k-points): 23 s on 4 vCPUs (AMD EPYC).", "r²SCAN single point (24 atoms, 72 k-points): 17 s on 16 vCPUs (AMD EPYC).", "r²SCAN single point with band energies, 4 runs (24 atoms, 32 k-points): from 22 s (bands at 34 k-points) to 46 s (bands at 67 k-points) on 16 vCPUs (AMD EPYC), summing to 1.9 min.", "r²SCAN+SOC single point with band energies (24 atoms, 24 k-points, with a search for the band edges over many further k-points): 70 s on 16 vCPUs (AMD EPYC).", "Together these used 56 vCPU-minutes."]}}